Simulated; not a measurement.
{"formula": "KNaOsF6", "space_group": "P312", "property": "refractive index and optical absorption", "method": {"name": "r²SCAN by independent particles, moved to HSE06's gap, without excitons, local fields, phonons or spin–orbit coupling", "program": "dft", "known_error": "We have no test on magnets, and in our tests on 54 other crystals with direct gaps over 1.2 eV, it missed the refractive index measured below the gap by 3% on average."}, "notes": ["Spin–orbit coupling, which is left out, may change the gap and this spectrum.", "The onsets share the error of HSE06's gap. In our one test on a magnet of a 4d or 5d metal HSE06's gap was about 2 eV wider than the measured one, and in 44 magnetic insulators of 3d metals it missed by 0.7 eV on average.", "Coordinates of k are in the reciprocal axes of the conventional cell.", "The remaining notes are on the crystal's structure and ground state.", "The magnetic orders were compared without spin–orbit coupling, which is strong on Os, and can change which is lowest.", "r²SCAN can choose the wrong magnetic order, or give one to a crystal that really has none."], "caution": "Some of these results are doubtful; see the notes after them.", "values": {"refractive_index_at_long_wavelengths": 1.45, "electronic_permittivity": 2.11, "refractive_index_at_589_nm": 1.47, "refractive_index_at_589_nm_by_polarisation": {"across c": 1.48, "along c": 1.46}, "birefringence_at_long_wavelengths": 0.019, "birefringence_at_589_nm": 0.028, "abbe_number": null, "onset_of_direct_absorption_at_1_per_μm_eV": 2.35, "onset_above_band_gap_eV": 0.03, "onset_of_direct_absorption_at_10_per_μm_eV": 7.08, "direct_absorption_at_589_nm_per_μm": 0, "efficiency_of_an_ideal_solar_cell_0.5_μm_thick_by_direct_absorption_percent": 2.7}, "structure": {"cell": {"a": 5.726, "c": 5.4}, "sites": [["K", "1a", 0, 0, 0], ["Na", "1d", "1/3", "2/3", 0.5], ["Os", "1f", "2/3", "1/3", 0.5], ["F", "6l", 0.3859, 0.0435, 0.6983]], "relaxed_in": "r²SCAN", "starting_structure": "a calculated one from the Alexandria database"}, "ground_state": {"method": "r²SCAN", "program": "dft", "energy_above_hull_meV_per_atom": 41, "magnetic_order": "ferromagnetic", "kind_of_order_is_decided_in_this_method": false}, "notes_on_the_results": {"notes": ["Every transition is moved up by 1.58 eV, which makes the least direct gap 2.34 eV, as in HSE06. The band gap in HSE06 is 2.32 eV, and without phonons nothing is absorbed between the two.", "The transition across r²SCAN's least direct gap, at a point near k = (0.38, 0.23, 0.47), is forbidden or nearly so: its Kane energy 2|p|²/m is under 0.01 eV. No transition at that point up to 3.0 eV higher has a mean Kane energy of 1 eV.", "The polarisations' onsets lie close together: their spread, from where one reaches 1 per μm to where all do, is 0.05 eV.", "Up to 9 eV, the mean ε₂, smoothed by 0.1 eV, has peaks of 1.8 at 7.3 eV and 0.63 at 8.4 eV.", "The mean index doesn't rise from 656 nm to 486, where it is 1.47 and 1.44, so it has no Abbe number.", "Sunlight (AM1.5G) offers 8.7 mA/cm² above the band gap of 2.32 eV, of which a film 500 nm thick on a mirror, with no reflection at its front, absorbs 1.5. With only the radiative loss of a perfect absorber with that gap, a film's efficiency would be 2.7%. That is as uncertain as the absorption near the edge.", "The shift exceeds the gap that it corrects, so the strength of the absorption near the edge is uncertain. Where that absorption is strong, the index is uncertain too, even at long wavelengths. In a magnet one shift for all transitions is crude, and those within an ion's own shell, which colour many such crystals, are missing. Its magnetic order, with its orbitals, has less symmetry than the given structure, and so adds to any difference between polarisations. Domains, or warmth, would average that part out. If p, d or f levels of Os form a band edge, spin–orbit coupling mixes them, which can brighten a weak or forbidden transition, though not one that parity forbids.", "The order of its spins splits polarisations that the given structure makes alike, so the spread of the onsets is unsure, and the birefringence may owe something to that order.", "The remaining notes are on the crystal's structure and ground state.", "The magnetic order is undecided, since the lowest states are too close to rank with confidence.", "A distortion to a lower symmetry strains the crystal by up to 1.3% and shifts atoms by up to 0.05 Å, which is averaged out in the structure that is given.", "Without a U, the gap in r²SCAN of a compound with moments on an open d shell can be several times too narrow.", "By the formula's charges, its Os has four 5d electrons, and in an octahedron spin–orbit coupling usually leaves such an ion with no moment (J = 0). So the real crystal may well have no moments on Os, and no order of them. In our tests K₂OsBr₆ and Ba₂YIrO₆ kept their moments even with the coupling, though both are really non-magnetic (Warzanowski et al., doi:10.1103/PhysRevB.108.125120, 2023; and Hammerath et al., arXiv:1707.06027, 2017)."]}, "run_times": {"this_property": ["HSE06 single point with band energies (9 atoms, 48 k-points, bands at 5 k-points, spin-polarised): 43 s on 16 vCPUs (Intel Xeon).", "r²SCAN single point with independent-particle optics (9 atoms, 256 k-points, 76 bands, k·p interpolation between the k-points, spin-polarised): 48 s on 16 vCPUs (Intel Xeon).", "r²SCAN single point with independent-particle optics (9 atoms, 256 k-points, 1 k-point for the optics, 18 empty bands, spin-polarised): 33 s on 16 vCPUs (Intel Xeon).", "Together these used 33 vCPU-minutes."]}}